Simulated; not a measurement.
{"property": "how strain changes a hop's barrier", "host": "zircon-type ZrSiO4", "formula": "ZrSiO4", "defect": "an interstitial Na", "symbol": "Na_i", "method": "Plane-wave PAW DFT, in a supercell of 180 sites with one k-point away from Γ, Gaussian smearing of 0.01 eV and no symmetry, at 0 K and without vibrations, dispersion or spin–orbit coupling. The starts are the lowest form and the highest saddle of the lowest path for long-range travel that a search with elastic bands had found in r²SCAN, without strain and with an older build. r²SCAN relaxed the atoms to 0.005 eV/Å without strain, and to 0.01 at each strain of the series. The saddle, to twice those forces, came from a minimum-mode search that tested its curvature and order once but not its ends, and was mostly followed by relaxations across that mode and our own Newton steps along it. HSE06 and PBEsol each moved the atoms again, without strain. Each method has its own lattice and elastic constants, and its cutoff's middle is 570 eV in r²SCAN, 510 eV in HSE06 and 510 eV in PBEsol. Each relaxed cell was searched for lower electronic states. A strained one starts from the unstrained structure and magnetic order, so another form may come lower under strain. Dipoles come from the stress less the perfect supercell's, averaged over the defect's own symmetry. Charged formation energies have Kumagai and Oba's correction, with r²SCAN's static permittivity and its slope in the strain. Their dipoles take the band edge's own slope, in place of the program's estimated offset. A barrier is a plain difference of energies.", "known_error": "This kind missed its check against measurements. The main methods missed five measured migration volumes, all small, by 93% of their mean size on average. Only one was in a host with a gap, germanium, where r²SCAN has the right sign but over twice the size. No saddle's anisotropy was checked. A migration volume can depend on the supercell's size, mostly in oxides and Ge. In r²SCAN a larger supercell changed 13 of 77 migration volumes by over 10% and 0.5 Å³, with a median of 19% among those. Ten of them were among the 32 in oxides, and two among the five in Ge.", "definitions": "Strain and stress are positive in tension. The conventional cell's a lies along x and its b in the plane of x and y, and tensors are listed as xx, yy, zz, yz, xz and xy. The elastic dipole is minus the formation energy's slope in the strain, with the atoms' chemical potentials fixed. The relaxation volume is that energy's slope in the pressure, where 1 Å³ is 6.24 meV/GPa. It's the crystal's change of volume at a fixed number of sites. An atom's listed neighbours are only its nearest, and may leave out bonds that are over about a tenth longer. A charged defect's values depend on where its electrons go, and have the Fermi level tied to the valence band's top unless they name the conduction band. Where a strain splits either edge, dipoles and slopes take its mean. The barrier is the saddle's energy over the lowest form's, which needn't lie beside it, and leaves out the defect's formation. The migration dipole is the saddle's less the mean over the lowest form's orientations, and a positive migration volume means that pressure raises the barrier. Under biaxial strain the crystal is a film on the named plane with a free face, and under uniaxial stress a bar along the named direction with free sides, both by linear elasticity. Slopes are for the printed orientation under each equivalent plane or direction. The series takes at each sign the one that lowers the energy most, as if the defect could turn, and does so for the form and the saddle separately, so it gives the easiest copy of this hop, which needn't be enough for long-range travel. The barrier's slopes hold only while a strain splits the lowest form's orientations by less than kT.", "notes": ["This charge needn't be the stable one at a given Fermi level.", "Without strain, one such path runs only along one line, or any equivalent one, and the search found none as low that spreads further."], "host_crystal": {"space_group": "I4_1/amd", "a_b_c_Å": {"r²SCAN": [6.623, 6.623, 5.988], "HSE06": [6.616, 6.616, 5.966], "PBEsol": [6.616, 6.616, 5.976]}, "volume_per_atom_Å3": {"r²SCAN": 10.94, "HSE06": 10.88, "PBEsol": 10.9}, "bulk_modulus_GPa": {"r²SCAN": 223, "HSE06": 223, "PBEsol": 217}, "elastic_constants_in_r²SCAN_GPa": {"C11": 417, "C12": 66, "C13": 154, "C33": 480, "C44": 110, "C66": 49}, "band_gap_eV": {"r²SCAN": 5.24, "HSE06": 6.49, "PBEsol": 4.7}, "gap_under_pressure_meV_per_GPa": {"r²SCAN": 27.6, "HSE06": 27.5, "PBEsol": 25.8}}, "lowest_form": {"charge": 1, "net_spin_μB": 0, "structure_in_r²SCAN": {"point_group_within_0.1_Å": "2", "in_words": "One Na lies between the sites, with 2 O at 2.01 Å, 4 O at 2.18 to 2.27 Å, 2 Si at 2.51 Å and 2 Zr at 2.73 Å. The host's other largest moves are O by 0.31 Å and O by 0.31 Å.", "nearest_atoms_Å": ["Na 0.00 0.00 0.00", "O 1.96 -0.32 0.32", "O -1.96 -0.32 -0.31", "O 0.44 1.80 -1.15", "O -0.44 1.80 1.15", "O 0.47 -1.43 -1.69", "O -0.47 -1.43 1.69", "Si -1.81 -1.57 0.75", "Si 1.81 -1.56 -0.75", "Zr -1.78 1.93 -0.77", "Zr 1.78 1.93 0.78"]}, "Bader_charges_and_volumes_in_r²SCAN": "Na +0.83 e and 5.8 Å³; the perfect host's O -1.52 e and 13.3 Å³; the perfect host's Si +3.32 e and 2.8 Å³; the perfect host's Zr +2.77 e and 9.6 Å³", "elastic_dipole_eV": {"r²SCAN": [16.6, 10.6, 3.4, 0.0, -1.4, 0.0], "HSE06": [16.6, 10.7, 3.7, 0.0, -1.5, 0.0], "PBEsol": [15.6, 10.0, 3.8, 0.0, -1.7, 0.0]}, "relaxation_volume_Å3": {"r²SCAN": 8.2, "HSE06": 8.4, "PBEsol": 8.0}, "relaxation_volume_with_the_Fermi_level_at_the_conduction_band_Å3": {"r²SCAN": 12.6, "HSE06": 12.8, "PBEsol": 12.2}}, "saddle": {"charge": 1, "net_spin_μB": 0, "structure_in_r²SCAN": {"point_group_within_0.1_Å": "2", "in_words": "One Na lies between the sites, with 4 O at 2.03 to 2.07 Å, 1 Si at 2.47 Å, 2 O at 2.51 Å, 1 Zr at 2.62 Å, 2 Si at 2.85 Å and 2 Zr at 2.89 Å.", "nearest_atoms_Å": ["Na 0.00 0.00 0.00", "O 1.94 -0.41 0.43", "O -0.42 1.94 -0.43", "O -1.74 -0.45 1.02", "O -0.45 -1.74 -1.02", "Si -1.75 -1.75 0.00", "O 0.50 1.63 1.85", "O 1.62 0.50 -1.85", "Zr 1.85 1.86 0.00", "Si 1.79 -1.64 1.49", "Si -1.64 1.79 -1.50", "Zr 1.79 -1.68 -1.52", "Zr -1.68 1.79 1.52"]}, "Bader_charges_and_volumes_in_r²SCAN": "Na +0.83 e and 6.0 Å³", "elastic_dipole_eV": {"r²SCAN": [14.7, 14.7, 2.9, -1.1, 1.1, 0.0], "HSE06": [14.8, 14.8, 3.3, -1.1, 1.1, 0.0], "PBEsol": [13.8, 13.8, 3.4, -1.2, 1.2, 0.1]}, "relaxation_volume_Å3": {"r²SCAN": 8.7, "HSE06": 9.0, "PBEsol": 8.6}, "relaxation_volume_with_the_Fermi_level_at_the_conduction_band_Å3": {"r²SCAN": 13.2, "HSE06": 13.4, "PBEsol": 12.7}}, "hop": {"largest_moves_between_its_ends": "Na by (-0.2, 0.2, -1.5) Å", "barrier_eV": {"r²SCAN": 0.17, "HSE06": 0.15, "PBEsol": 0.15}, "migration_dipole_eV": {"r²SCAN": [1.1, 1.1, -0.5, -1.1, 1.1, 0.0], "HSE06": [1.1, 1.1, -0.4, -1.1, 1.1, 0.0], "PBEsol": [1.0, 1.0, -0.4, -1.2, 1.2, 0.1]}, "migration_volume_Å3": {"r²SCAN": 0.6, "HSE06": 0.6, "PBEsol": 0.5}, "slopes_of_the_barrier": {"meV_per_%_of_biaxial_strain": {"(0 0 1)": {"r²SCAN": -25, "HSE06": -25, "PBEsol": -23}}, "meV_per_%_of_strain_under_uniaxial_stress": {"[1 0 0], [0 1 0]": {"r²SCAN": -12, "HSE06": -12, "PBEsol": -11}}}, "classical_rates_with_an_assumed_prefactor_of_1e13_per_s": {"at_400_°C": "A method's barrier is under 3 kT, so such a rate doesn't apply."}}, "agreement_of_the_methods": "Each of the defect's volumes and slopes has 3 methods. Of the 7 that aren't close to zero, they agree on every sign, and their range is a median 5% of the largest size.", "series_in_r²SCAN": {"hydrostatic_pressure": {"volume_change_%": [-1.5, 0.0, 1.5], "pressure_GPa": [3.48, 0.0, -3.21], "lowest_form": {"mean_distance_from_Na_to_its_4_nearest_O_Å": [2.089, 2.096, 2.104]}, "saddle": {"mean_distance_from_Na_to_its_4_nearest_O_Å": [2.045, 2.051, 2.058]}, "barrier_eV": [0.176, 0.165, 0.153]}, "biaxial_strain_on_(0 0 1)": {"strain_%": [-2.0, -1.0, 0.0, 1.0, 2.0], "stress_GPa": [-8.51, -4.05, 0.0, 3.64, 6.89], "volume_change_per_unit_strain": 1.36, "lowest_form": {"mean_distance_from_Na_to_its_4_nearest_O_Å": [2.079, 2.087, 2.096, 2.106, 2.116]}, "saddle": {"mean_distance_from_Na_to_its_4_nearest_O_Å": [2.033, 2.041, 2.051, 2.062, 2.075]}, "barrier_eV": [0.219, 0.191, 0.165, 0.141, 0.117]}, "uniaxial_stress_along_[1 0 0]_unless_another_is_named": {"strain_%": [-1.0, 0.0, 1.0], "stress_GPa": [-3.81, 0.0, 3.53], "volume_change_per_unit_strain": 0.65, "lowest_form": {"direction": ["[0 1 0]", null, "[1 0 0]"], "mean_distance_from_Na_to_its_4_nearest_O_Å": [2.093, 2.096, 2.102]}, "saddle": {"mean_distance_from_Na_to_its_4_nearest_O_Å": [2.047, 2.051, 2.057]}, "barrier_eV": [0.211, 0.165, 0.184]}}, "run_times": ["r²SCAN relaxation and search for lower states of the perfect supercell, in the DFT code (180 atoms): 416 s on 8 vCPUs (AMD EPYC).", "r²SCAN relaxation and search for lower states, in the DFT code (181 atoms): 220 s on 8 vCPUs (AMD EPYC).", "r²SCAN relaxations and searches for lower states under strain of the perfect supercell, in the DFT code, 4 runs (180 atoms): 612 to 976 s each on 8 vCPUs (AMD EPYC).", "r²SCAN relaxations and searches for lower states under strain, in the DFT code (181 atoms): 8,609 s on 8 vCPUs (Intel Xeon).", "r²SCAN saddle search and search for lower states, in the DFT code (181 atoms): 1,594 s on 8 vCPUs (Intel Xeon).", "r²SCAN saddle searches and searches for lower states under strain, in the DFT code (181 atoms): 6,716 s on 8 vCPUs (Intel Xeon).", "HSE06 relaxation and search for lower states of the perfect supercell, in the DFT code (180 atoms): 40 s on one H100.", "HSE06 relaxation and search for lower states, in the DFT code (181 atoms): 35 s on one H100.", "HSE06 saddle search and search for lower states, in the DFT code (181 atoms): 34 s on one H100.", "PBEsol relaxation and search for lower states of the perfect supercell, in the DFT code (180 atoms): 130 s on 8 vCPUs (AMD EPYC).", "PBEsol relaxation and search for lower states, in the DFT code (181 atoms): 337 s on 8 vCPUs (AMD EPYC).", "PBEsol saddle search and search for lower states, in the DFT code (181 atoms): 206 s on 8 vCPUs (Intel Xeon)."]}